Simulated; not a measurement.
{"formula": "EuO", "space_group": "Fm-3m", "property": "the band gap in the modified Becke–Johnson potential, a semilocal stand-in for a hybrid", "method": {"name": "the mBJ potential, starting from the crystal as relaxed in r²SCAN", "program": "VASP 6.6.1", "run_in": "mBJ", "in_general": "Tran and Blaha's potential (2009) is made for gaps. It is self-consistent on the ground state's structure and magnetic order, without spin–orbit coupling. In our tests against measured gaps, it erred by 0.2 eV without bias for 29 common s–p semiconductors, where r²SCAN was 0.55 too low. mBJ averaged 0.7 too low for wide-gap insulators, 0.4 for empty d shells and 1.3 for copper(I). Open d shells can be far off. VASP gives the potential and its levels, and our own scripts find the band edges.", "caveats": ["In an insulator, potentials of this kind put the f levels of Eu too near the Fermi level. So a real gap that involves them usually comes out too small, and is often missing where the shell holds electrons. With a partly filled shell mBJ's gap can also depend on the program. In our four tests, VASP and an all-electron code differed by 0.2 eV with Gd, and by 0.6 to 1.2 with Eu or Np, in both directions.", "The ground state's runs didn't search the filling of the open d or f shell, so a state of lower energy, perhaps with a gap, may have been missed.", "The authors of mBJ fitted its two parameters to the measured band gaps of 23 solids, and this crystal may have been among them."]}, "notes": ["In an insulator, potentials of this kind put the f levels of Eu too near the Fermi level. So a real gap that involves them usually comes out too small, and is often missing where the shell holds electrons. With a partly filled shell mBJ's gap can also depend on the program. In our four tests, VASP and an all-electron code differed by 0.2 eV with Gd, and by 0.6 to 1.2 with Eu or Np, in both directions."], "values": {"band_gap_in_mBJ_in_eV": 0, "excess_of_the_least_direct_gap_over_the_band_gap_in_mBJ_in_eV": null}, "structure": {"cell": {"a": 5.047}, "sites": [["Eu", "4a", 0, 0, 0], ["O", "4b", 0.5, 0.5, 0.5]], "relaxed_in": "r²SCAN", "starting_structure": "a measured one from the Crystallography Open Database"}, "notes_on_the_results": {"notes": ["Band gap in mBJ, by VASP, on the structure and in the magnetic order that r²SCAN gave: none, as the valence and conduction bands overlap, by at least 0.39 eV. It keeps the ground state's symmetry and order of moments, so a gapped state with the orbitals or the charges ordered otherwise would be missed.", "The potential's strength c, which follows from the cell's mean of |∇ρ|/ρ, is 1.36. Becke and Johnson's own potential has c = 1.", "Band gap in r²SCAN itself, by our DFT code in the ground state: none, as the valence and conduction bands overlap, by at least 0.29 eV.", "Moments within atomic spheres in mBJ: Eu 6.62 μB (r²SCAN has 6.65)."]}, "run_times": {"this_calculation": ["VASP, mBJ ground state and band-edge search, including its r²SCAN start (2 atoms, 9×9×9 k-mesh, spin-polarised): 70 s on 16 vCPUs (AMD EPYC)."]}}